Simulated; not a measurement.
{"formula": "Ag5VO4F2", "space_group": "Amm2", "property": "Seebeck coefficient against doping and temperature", "of": {"carriers": "electrons"}, "method": {"name": "Boltzmann equation at a constant relaxation time, on r²SCAN's bands with spin–orbit coupling", "program": "The DFT code and BoltzTraP2 26.3.1", "known_error": "In our only tests with gaps over 1 eV in r²SCAN, on three oxides and TiCoSb, whose gaps reach 2.2 eV, it fell short of all 14 measured coefficients, typically by a third."}, "notes": ["BoltzTraP2 interpolated the bands from 192 k-points that symmetry leaves distinct, and misses further points near the edges by about 1 meV.", "Each mass is that of one parabolic band with as many electrons and the same conductivity or Seebeck coefficient. Those are of the electrons alone, and count the undoped crystal's own among them.", "The values without an axis are for grains of all orientations side by side.", "While one sign of carrier conducts, the coefficient depends on how the relaxation time changes with energy, and not on its length. The second set of values has scattering in proportion to the density of states, which in doped crystals missed measurements by more, nearly always falling short, and sometimes had the wrong sign.", "The highest power factor is sought among the dopings of 10¹⁷ to 10²¹ per cm³ that give the coefficient the carriers' own sign, and leave the Fermi level within 0.5 eV of the gap.", "Doping only moves the Fermi level in the static crystal's bands, which is crude at 10²¹ per cm³. Phonon drag and polarons are left out, and whether the crystal can be so doped or so heated isn't calculated.", "The remaining notes are on the crystal's structure and ground state.", "r²SCAN puts Cu's and Ag's filled d levels too high, so such a compound's gap is typically 0.8 to 1.5 eV too narrow, and can close."], "caution": "Some of these results are doubtful; see the notes after them.", "structure": {"cell": {"a": 6.962, "b": 8.994, "c": 5.486}, "sites": [["Ag", "2a", 0, 0, 0], ["Ag", "8f", 0.2508, 0.1645, 0.3723], ["V", "2b", 0.5, 0, 0.8457], ["O", "4c", 0.3033, 0, 0.0364], ["O", "4e", 0.5, 0.1568, 0.6656], ["F", "4d", 0, 0.1875, 0.6635]], "relaxed_in": "r²SCAN", "starting_structure": "a calculated one from the Alexandria database"}, "values": {"net_doping_per_cm3": [1e+18, 1e+19, 1e+20, 1e+21], "seebeck_coefficient_microvolt_per_K": {"300 K": [-557, -359, -171, -41], "600 K": [-638, -440, -245, -77], "900 K": [-443, -479, -288, -105]}, "seebeck_coefficient_with_scattering_by_density_of_states_microvolt_per_K": {"300 K": [-520, -324, -144, -31], "600 K": [-607, -410, -218, -59], "900 K": [-565, -454, -260, -84]}, "seebeck_coefficient_by_axis_microvolt_per_K": {"a": {"300 K": [-551, -353, -165, -35], "600 K": [-628, -430, -235, -63], "900 K": [-366, -462, -272, -82]}, "b": {"300 K": [-556, -358, -170, -42], "600 K": [-638, -440, -245, -80], "900 K": [-620, -486, -290, -110]}, "c": {"300 K": [-567, -370, -180, -46], "600 K": [-650, -453, -257, -87], "900 K": [-380, -492, -303, -119]}}, "conductivity_over_relaxation_time_1e18_per_ohm_m_s": {"300 K": [0.019, 0.19, 1.9, 22], "600 K": [0.02, 0.2, 2.0, 22], "900 K": [0.036, 0.21, 2.1, 22]}, "conductivity_over_relaxation_time_by_axis_1e18_per_ohm_m_s": {"a": {"300 K": [0.023, 0.23, 2.3, 23], "600 K": [0.023, 0.23, 2.3, 22], "900 K": [0.041, 0.23, 2.2, 21]}, "b": {"300 K": [0.018, 0.18, 1.9, 22], "600 K": [0.019, 0.2, 2.0, 22], "900 K": [0.031, 0.21, 2.1, 22]}, "c": {"300 K": [0.015, 0.15, 1.6, 23], "600 K": [0.018, 0.18, 1.9, 23], "900 K": [0.037, 0.2, 2.0, 24]}}, "undoped_seebeck_coefficient_microvolt_per_K": {"600 K": -234, "900 K": -216}, "undoped_seebeck_coefficient_with_scattering_by_density_of_states_microvolt_per_K": {"600 K": -707, "900 K": -516}, "undoped_seebeck_coefficient_by_axis_microvolt_per_K": {"a": {"600 K": -103, "900 K": -95}, "b": {"600 K": -867, "900 K": -612}, "c": {"600 K": -3, "900 K": -97}}, "undoped_conductivity_over_relaxation_time_1e18_per_ohm_m_s": {"600 K": 0.00064, "900 K": 0.027}, "undoped_conductivity_over_relaxation_time_by_axis_1e18_per_ohm_m_s": {"a": {"600 K": 0.0008, "900 K": 0.032}, "b": {"600 K": 0.00042, "900 K": 0.019}, "c": {"600 K": 0.0007, "900 K": 0.029}}, "undoped_carriers_of_each_sign_per_cm3": {"600 K": 2e+16, "900 K": 8.7e+17}, "fermi_level_above_the_conduction_band_bottom_eV": {"300 K": [-0.1, -0.04, 0.04, 0.25], "600 K": [-0.25, -0.13, 0.0, 0.25], "900 K": [-0.39, -0.24, -0.06, 0.24]}, "conductivity_mass_in_electron_masses": {"300 K": [1.5, 1.5, 1.5, 1.3], "600 K": [1.4, 1.4, 1.4, 1.3], "900 K": [1.4, 1.4, 1.3, 1.3]}, "seebeck_mass_in_electron_masses": {"300 K": [1.6, 1.6, 1.6, 1.4], "600 K": [1.5, 1.5, 1.5, 1.3], "900 K": [1.5, 1.4, 1.4, 1.3]}, "highest_power_factor_over_relaxation_time_1e10_W_per_m_K2_s": {"300 K": 5.8, "600 K": 16, "900 K": 27}, "doping_at_that_power_factor_per_cm3": {"300 K": 2e+20, "600 K": 4e+20, "900 K": 5e+20}, "seebeck_coefficient_at_that_power_factor_microvolt_per_K": {"300 K": -132, "600 K": -137, "900 K": -150}, "gap_of_these_bands_eV": 1.0}, "ground_state": {"method": "r²SCAN", "program": "dft", "energy_above_hull_meV_per_atom": 24, "magnetic_order": "none"}, "notes_on_the_results": {"notes": ["The undoped crystal's own electrons and holes change the coefficient by 10 μV/K or more up to 10¹⁸ per cm³ at 900 K, and the second set's often at heavier doping and lower temperature too. Those values hang on the gap, and on giving electrons and holes the same relaxation time. r²SCAN usually makes a gap too narrow. HSE06 gives these bands a gap of 1.97 eV.", "The bands have a gap of 1.00 eV, against a gap of 1.02 eV without spin–orbit coupling.", "Within 0.3 eV of their bottom, the conduction bands have minima at Γ (one valley).", "The undoped values hang on the gap, and the coefficient above all on the assumption that electrons and holes have the same relaxation time. At 600 K they hold only for a perfect crystal, since a real one's defects can outnumber so few carriers. At 600 K the coefficient can be tens of μV/K off, since the sums count no state over 18 kT from the Fermi level. At 300 K the gap is too wide for the sums to give them."]}, "run_times": {"this_property": ["r²SCAN+SOC single point with band energies, 2 runs (12 atoms, 60 k-points): 27 s (bands at 52 k-points) and 61 s (bands at 180 k-points) on 16 vCPUs (Intel Xeon).", "BoltzTraP2, band interpolation and Boltzmann transport (12 atoms, 18 bands, 192 irreducible k-points): 7 s on 4 vCPUs (AMD EPYC).", "BoltzTraP2, band interpolation and search for valleys (12 atoms, 18 bands, 192 irreducible k-points): 3 s on 4 vCPUs (AMD EPYC).", "Together these used 24 vCPU-minutes."]}}